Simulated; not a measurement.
{"property": "migration barrier of a dopant or an impurity", "host": "SnO", "host_structure": "tetragonal", "guest": "V", "defect": "interstitial V", "charge": 2, "unpaired_electrons": 3, "choice_of_charge": "A rough first look in r²SCAN tried the charges +5, +4, +3 and +2, and set aside +5 and +4, for which it had no lowest form that held its carriers. This one was taken as the lowest of the rest over part of the gap. It needn't be the stable one at a given Fermi level.", "definition": "The highest point of the lowest path that was found on which the guest can travel without end in at least one direction, counted from the defect's lowest form (a form is a relaxed local minimum), at a fixed charge and spin. As for diffusion in equilibrium, the path needn't pass through that form, though a guest that starts there has to get out of it first. The guest may take a host atom's site while that atom stays beside it (within 3.3 Å for the lowest form, unless the path has a lower one, and about 4.7 Å on the way, or 0.3 Å more in the larger cell). It leaves out the energy to form the defect, and any trapping at others.", "method": "Plane-wave PAW DFT in our DFT code, on the host's r²SCAN lattice, with the supercell fixed and all atoms free. Forms were relaxed from many starts and joined by climbing-image elastic bands, in r²SCAN at 420 eV, in 64 sites with one mean-value k-point. The search then went on from its low forms and hops in 216 sites with one mean-value k-point. In all it took 158 relaxations and 131 bands in r²SCAN. r²SCAN's barrier is from single points on the deciding structures, at 520 eV with 2×2×2 k-points. HSE06's adds to each of those the change from r²SCAN to HSE06 in the 64-site cell, where both relaxed the forms and the bands. HSE06 had no search of its own. The number of unpaired electrons was held, and a path on which it changes could be lower. A charged cell has a uniform background, and no correction, which would nearly cancel in a barrier. There is no zero-point, thermal, spin–orbit or added dispersion term.", "known_errors": "Against measured barriers of interstitials, r²SCAN missed 13 in covalent semiconductors, mostly silicon, by 0.11 eV on average (at worst 0.75 too low); 5 of H, Li and He in TiO₂, SnO₂ and In₂O₃ by 0.42 eV on average (at worst 1.15 too low); and 10 loosely measured ones, most in nitrides, by 0.43 eV on average (at worst 1.15 too low). HSE06 did about as well. None was of a halogen or in HfO₂, ZrO₂ or Al₂O₃, and a measured barrier can include trapping or be along a harder direction. The search can miss a lower form or path. A second one, with other random starts and twice the effort, moved 3 of 97 barriers by over 0.1 eV. VASP, on the same structures, came within 0.02 eV of 18 r²SCAN barriers of closed-shell defects in hosts with a gap, on average, and 0.11 at worst.", "migration_barrier_eV": {"r2SCAN": 1.46, "HSE06": 1.3}, "r2SCAN_barrier_is_for_travel": "within the (0 0 1) plane", "directions": {"about": "These are r²SCAN's as relaxed, and those by extent count from form A. Directions and planes are in the conventional cell, and stand for their equivalents, which together may span more dimensions than one path does. All but the lowest had a lighter search, and so are upper bounds.", "r2SCAN_barriers_by_extent_of_travel_eV": {"within the (0 0 1) plane": 1.46, "in all three dimensions": 1.74}}, "path": {"about": "Structures and energies here are r²SCAN's as relaxed, before the final single points, and energies count from form A. A letter stands for all of a form's copies by symmetry, and a hop may be taken either way. Up to five of the lowest forms are listed, with those on the path. Other atoms than those named may lie well off their sites.", "forms": {"A": {"r2SCAN_energy_eV": 0.0, "is": "V between the sites, with a displaced Sn atom 2.5 Å from it. Nearest to the guest are 4 O at 1.95 Å."}, "B": {"r2SCAN_energy_eV": 0.55, "is": "V between the sites. Nearest to the guest are 4 O at 1.91 to 2.05 Å."}, "C": {"r2SCAN_energy_eV": 0.7, "is": "V between the sites. Nearest to the guest are 4 O at 1.97 to 2.12 Å."}, "D": {"r2SCAN_energy_eV": 0.85, "is": "V between the sites. Nearest to the guest are 3 O at 2.03 to 2.11 Å."}, "E": {"r2SCAN_energy_eV": 0.9, "is": "V between the sites. Nearest to the guest are 3 O at 2.05 to 2.10 Å."}, "F": {"r2SCAN_energy_eV": 1.11, "is": "V between the sites. Nearest to the guest are 1 O at 1.94 Å."}}, "hops": [{"hop": 1, "between": ["C", "A"], "largest_moves": "O by 0.9 Å, V by 0.7 Å and Sn by 0.7 Å", "r2SCAN_energies_along_it_eV": [0.7, 0.76, 0.66, 0.55, 0.14, 0.0]}, {"hop": 2, "between": ["D", "C"], "largest_moves": "V by 0.9 Å", "r2SCAN_energies_along_it_eV": [0.85, 0.93, 0.9, 1.01, 0.83, 0.7]}, {"hop": 3, "between": ["D", "F"], "largest_moves": "V by 1.3 Å", "r2SCAN_energies_along_it_eV": [0.86, 0.93, 1.02, 1.35, 1.35, 1.46, 1.21, 1.11], "is_the_highest": true, "its_moments_or_occupations_change_on_the_way": true}], "a_sequence_of_hops_that_repeats": [1, 2, 3, 3, 2, 1], "at_the_highest_saddle": "Nearest to the guest are 1 O at 1.98 Å."}, "r2SCAN_as_relaxed_by_sites_in_the_supercell_eV": {"64": 1.35, "216": 1.46, "64, for the larger cell's form and saddle": 1.35}, "structures": {"about": "The cells are the host's r²SCAN ones. The atoms are those within 4.5 Å of the guest, in Å from it, as r²SCAN relaxed them. The saddle needn't lie beside the lowest form.", "space_group": "P4/nmm (129)", "conventional_cell_ang": [[3.808, 0.0, 0.0], [0.0, 3.808, 0.0], [0.0, 0.0, 4.94]], "supercell_ang": [[-11.423, 11.423, 0.0], [-11.423, -11.423, 0.0], [11.423, 0.0, 14.819]], "lowest_form": ["V 0.00 0.00 0.00", "O 0.00 -1.93 0.30", "O 1.93 0.00 0.30", "O -1.93 0.00 0.30", "O 0.00 1.93 0.31", "Sn 0.00 0.00 -2.55", "Sn 2.02 -2.02 1.33", "Sn -2.02 -2.02 1.33", "Sn 2.02 2.02 1.33", "Sn -2.02 2.02 1.33", "Sn 0.00 0.00 3.77", "Sn 0.00 3.72 -1.06", "Sn 3.72 0.00 -1.06", "Sn -3.72 0.00 -1.06", "Sn 0.00 -3.72 -1.06", "O 3.80 1.92 0.04", "O -3.80 1.92 0.04", "O 1.92 -3.80 0.04", "O -1.92 -3.80 0.04", "O 3.80 -1.92 0.04", "O 1.92 3.80 0.04", "O -3.80 -1.92 0.04", "O -1.92 3.80 0.04"], "highest_saddle": ["V 0.00 0.00 0.00", "O 0.27 -0.51 -1.90", "Sn -2.39 -0.46 -0.85", "Sn 2.37 -0.39 -1.05", "O -1.55 1.37 -1.64", "Sn 0.05 1.56 2.20", "Sn 0.07 -1.94 2.03", "O 2.05 1.53 -2.09", "Sn 0.07 1.49 -3.09", "O 0.07 -0.26 3.45", "O -2.04 -2.11 -2.14", "O 2.25 -2.24 -2.11", "Sn 0.05 -2.19 -3.17", "Sn -1.77 3.40 -0.77", "O 0.07 3.42 -2.04", "O -1.89 1.59 3.17", "O 1.99 1.61 3.14", "Sn 1.96 3.44 -0.86", "O -1.89 -2.05 2.98", "O 2.02 -2.06 3.01", "O 0.05 -3.91 -1.92", "O -3.98 -0.20 -2.05"]}, "warnings_in_any_run_including_those_set_aside": {"cutoff_below_recommended": "The cutoff of 420 eV is below the recommended 500 eV.", "changed_orbitals": "An atom's p, d or f electrons moved to other orbitals or atoms between two SCF runs.", "neb_electronic_states": "The barrier may be based on energies from two different electronic states.", "changed_spin": "The magnetic moment of an atom or the cell changed by 0.3 Bohr magnetons between two SCF runs.", "barrier_in_doubt": "The path is highest at an end point, so it has no barrier, to the accuracy of force_tolerance.", "neb_end_point": "The last end point is roughly 0.006 eV above its minimum, with a residual force of 0.077 eV/Å, so the barrier from this end point is underestimated."}, "run_times": ["a first look at one charge, with several r²SCAN relaxations side by side, in our DFT code (65 atoms): 573 s on 16 vCPUs (AMD EPYC).", "a stretch of the search, which is many r²SCAN relaxations and elastic bands, in our DFT code, 7 runs (65 atoms): 3,960 to 7,238 s each on 16 vCPUs (AMD EPYC).", "r²SCAN single point, in our DFT code, 4 runs (65 atoms): 20 to 35 s each on 16 vCPUs (AMD EPYC).", "a stretch of the search, which is many r²SCAN relaxations and elastic bands, in our DFT code, 3 runs (217 atoms): 5,218 to 6,790 s each on 32 vCPUs (AMD EPYC).", "r²SCAN single point, at the higher cutoff and on the finer mesh, in our DFT code, 2 runs (217 atoms): 884 to 914 s each on 16 vCPUs (AMD EPYC).", "relaxations in r²SCAN and then in HSE06, in our DFT code (65 atoms): 324 s on 16 vCPUs (AMD EPYC).", "elastic bands in r²SCAN and then in HSE06, with their ends' relaxations, in our DFT code (65 atoms): 1,743 s on 16 vCPUs (AMD EPYC).", "HSE06 single point, in our DFT code (65 atoms): 113 s on 16 vCPUs (AMD EPYC)."]}